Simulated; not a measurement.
{"molecule": "GaMe2(OCH2CF3)", "what": "The cross section and rate for the ionisation of dimethyl(2,2,2-trifluoroethoxo)gallium by electrons, with its polarisability, in the gas", "formula": "C4H8F3GaO", "ligands": {"Me": "methyl", "OCH2CF3": "2,2,2-trifluoroethoxo"}, "about": "Each species is calculated as one molecule in vacuum, in its lowest form found. Molecules are chosen to fill series, and some have never been made.", "series": ["The ions of MMe2(OCH2CF3), in the gas", "The ions of GaMe2X, in the gas"], "method": {"structure": "The lowest form found of the neutral, a singlet, from starts that the learned potential OrbMol-v2 proposed. It was relaxed in ωB97X-D3(BJ), in PySCF.", "cross_section": "The binary-encounter-Bethe (BEB) model of Kim and Rudd (Phys. Rev. A 50, 3954), a formula with no fitted constant, on the binding and kinetic energies of Hartree–Fock orbitals from PySCF 2.15.1. Those are in def2-TZVP. The level with the largest share (81%) of the orbital that ωB97X-D3(BJ)'s ion lacks is moved to ωB97M-V's vertical ionisation energy, as is any that lies above that, and the others keep Hartree–Fock's energies, which are often too deep. The rates depend strongly on those levels, so they're rougher than the peak. It's the total over all the ions that a collision gives, but leaves out excitation followed by autoionisation. Orbitals of like energies are listed together. Atoms beyond Ne have that basis uncontracted, and SBKJC core potentials, after Huo and Kim (Chem. Phys. Lett. 319, 576). Ionisation from those cores is left out.", "on_G₀W₀'s_levels": "The same sum, on ωB97X-D3(BJ)'s orbitals in that basis, with their binding energies from PySCF's G₀W₀ (density-fitted, by analytic continuation), and with no level moved. Each estimates a band of the photoelectron spectrum, without spin–orbit coupling, though beyond about 20 eV a real band often breaks up into satellites. Levels that DFT puts deeper than 40 eV only keep DFT's energies, and are marked so. A level's make-up is Löwdin's, in the free atoms' orbitals.", "dipole_and_polarisability": "ωB97M-V without its VV10 term, in PySCF, with all electrons in x2c-TZVPPall and diffuse functions. The polarisability is the electronic part alone, from the dipole in small static fields."}, "checks_against_measurements": ["On 13 measured peak cross sections of main-group molecules (etchants, CO2 and halides of Si, Ga, Ge and Sn), BEB on Hartree–Fock's levels is off by a mean of 1.54 Å² (20.6%), and it misses the limits that were set beforehand (20% in values, 50% in their differences, and 85% of those with the right sign). Its mean signed error is -9.8%, and its largest is 3.71 Å². Its differences between related molecules are 38% off, and 10 of the 11 that are clearly not zero have the right sign. On those 13, BEB on G₀W₀'s levels is off by 22.7%, and misses the limits too. On 7 more (alcohols, oxides of nitrogen and C2H2), which are too few to judge, the two are off by 12.5% and 20.6%, or 16.1% and 19.5% with a rough value for SiMe4.", "The rates, and the cross sections away from the peak, aren't checked.", "On 240 measured photoelectron bands up to 20 eV, of 50 small closed-shell molecules with no metal (matched in order), G₀W₀ is off by a mean of 0.24 eV (1.6%) and at most 1.0 eV, which passes the limit of 3% that was set beforehand. On 58 measured first bands of closed shells, many with heavy atoms, G₀W₀ is off by a mean of 0.15 eV (1.3%) and at most 0.5 eV, which passes the limit of 3% that was set beforehand. Radicals' aren't checked.", "On 16 measured polarisabilities (of hydrides, halides, three metallocenes and OsO4), ωB97M-V is off by a mean of 0.31 Å³ (3.6%), which passes the limit of 6% that was set beforehand, as do its trends. It had no case like this one, so this counts as unchecked."], "vertical_ionisation_energy_eV": {"ωB97M-V": 10.1, "PBE0-D3(BJ)": 9.77, "r²SCAN-D4": 9.52, "B2GP-PLYP-D3(BJ)": 10.03}, "Hartree–Fock_orbitals_[binding_eV,kinetic_eV,electrons]": [[11.0, 37.1, 2, "moved to the ionisation energy"], [12.1, 51.8, 2], [12.4, 59.8, 2], [14.0, 38.1, 2], [15.1, 26.3, 8], [16.2, 64.5, 2], [16.7, 49.0, 2], [17.5, 87.4, 2], [17.6, 75.3, 2], [18.0, 88.4, 2], [18.1, 69.9, 2], [19.2, 80.9, 4], [21.0, 61.7, 2], [22.2, 73.9, 4], [24.5, 66.7, 2], [25.3, 38.2, 4], [27.8, 65.8, 2], [31.9, 344.9, 10], [36.4, 78.4, 2], [44.2, 105.2, 4], [46.7, 91.4, 2], [123.0, 166.7, 6], [179.0, 88.6, 2], [306.0, 436.0, 6], [312.7, 436.5, 2], [558.9, 794.4, 2], [716.5, 1013.4, 6]], "BEB_cross_section_Å²": {"12 eV": 0.228, "15 eV": 0.957, "20 eV": 3.63, "30 eV": 8.63, "50 eV": 13.7, "70 eV": 15.5, "100 eV": 15.9, "200 eV": 13.8, "500 eV": 8.79, "1000 eV": 5.55}, "its_peak": {"eV": 94, "Å²": 16.0}, "BEB_rate_coefficient_for_Maxwellian_electrons_m³_per_s": {"kT = 2 eV": {"value": 1.7e-16, "with_the_methods'_highest_and_lowest_ionisation_energies": [1.7e-16, 2.2e-16]}, "kT = 3 eV": {"value": 1.7e-15, "with_the_methods'_highest_and_lowest_ionisation_energies": [1.7e-15, 1.9e-15]}, "kT = 5 eV": {"value": 1.3e-14, "with_the_methods'_highest_and_lowest_ionisation_energies": [1.3e-14, 1.4e-14]}, "kT = 10 eV": {"value": 8.4e-14, "with_the_methods'_highest_and_lowest_ionisation_energies": [8.4e-14, 8.7e-14]}}, "on_G₀W₀'s_levels": {"G₀W₀_levels_[binding_eV,kinetic_eV,electrons,make-up]": [[10.3, 47.4, 2, "54% C 2p, 25% O 2p"], [10.8, 62.7, 2, "68% O 2p"], [11.0, 49.6, 2, "41% O 2p, 34% C 2p"], [13.1, 44.1, 2, "46% C 2p"], [14.2, 29.6, 2, "57% C 2p, 37% H 1s"], [14.3, 37.9, 4, "50% C 2p, 29% H 1s"], [14.4, 41.9, 4, "47% C 2p, 24% H 1s"], [15.1, 92.0, 2, "94% F 2p"], [15.2, 75.0, 2, "66% F 2p"], [15.5, 85.3, 2, "86% F 2p"], [15.9, 66.5, 2, "49% F 2p, 20% C 2p"], [16.6, 79.2, 4, "84% F 2p"], [16.8, 48.5, 2, "32% C 2p, 24% F 2p"], [18.7, 57.1, 2, "38% F 2p, 29% C 2p"], [20.1, 74.8, 4, "70% F 2p"], [22.0, 72.4, 2, "44% F 2p"], [22.2, 46.4, 2, "48% C 2s, 36% H 1s"], [22.4, 53.9, 2, "47% C 2s, 35% H 1s"], [24.4, 92.6, 2, "27% C 2s"], [26.2, 336.5, 10, "95% Ga 3d"], [30.8, 73.0, 2, "60% O 2s"], [38.0, 105.6, 4, "82% F 2s"], [40.7, 89.6, 2, "68% F 2s, 20% C 2s"], [105.2, 165.6, 6, "100% Ga 3p", "DFT's"], [156.0, 87.9, 2, "99% Ga 3s", "DFT's"], [280.0, 435.5, 6, "99% C 1s", "DFT's"], [286.1, 435.9, 2, "100% C 1s", "DFT's"], [522.5, 793.8, 2, "100% O 1s", "DFT's"], [674.6, 1012.8, 6, "100% F 1s", "DFT's"]], "BEB_cross_section_Å²": {"12 eV": 0.328, "15 eV": 1.36, "20 eV": 4.67, "30 eV": 10.3, "50 eV": 15.9, "70 eV": 17.8, "100 eV": 18.1, "200 eV": 15.6, "500 eV": 9.95, "1000 eV": 6.28}, "its_peak": {"eV": 92, "Å²": 18.2}, "BEB_rate_coefficient_for_Maxwellian_electrons_m³_per_s": {"kT = 2 eV": 2.2e-16, "kT = 3 eV": 2.2e-15, "kT = 5 eV": 1.7e-14, "kT = 10 eV": 1e-13}, "agreement": "Its first level, at 10.32 eV, is 2% above ωB97M-V's vertical ionisation energy. Its peak is 14% above that on Hartree–Fock's levels, and its rate at kT = 3 eV is 30% above theirs."}, "in_ωB97M-V": {"dipole_moment_D": 2.9, "mean_polarisability_Å³": 12.5}, "atoms_in_ωB97X-D3(BJ)_Å": "Ga 0.000 0.000 0.000; C -0.543 -0.615 1.777; H 0.299 -1.059 2.327; H -0.943 0.221 2.373; H -1.339 -1.371 1.691; C 1.656 -0.175 -1.013; H 1.687 0.561 -1.830; H 2.541 -0.042 -0.372; H 1.718 -1.182 -1.457; F -4.604 -0.199 -0.708; C -3.321 -0.170 -1.125; F -3.331 -0.142 -2.468; F -2.755 -1.351 -0.759; C -2.572 1.009 -0.516; O -1.235 0.996 -0.891; H -3.071 1.925 -0.878; H -2.733 0.945 0.578", "run_times": ["ωB97X-D3(BJ) relaxations of a neutral species, with its vibrations, and its single points in four functionals and with spin–orbit coupling, and its ions at that structure, its Hartree–Fock orbitals and its dipole in small fields, in PySCF (17 atoms): 995 s on 8 vCPUs (AMD EPYC).", "ωB97X-D3(BJ) single points of a neutral and its cation, with the neutral's Hartree–Fock orbitals and G0W0 levels, in PySCF (17 atoms): 170 s on 8 vCPUs (Intel Xeon)."]}